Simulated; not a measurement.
{"material": "amorphous SiO₂/largely crystalline HfO₂ with an oxide layer of 75% Nb and 25% Sn", "family": "dipole layers between amorphous silica and largely crystalline hafnia", "design": {"dopant": "Nb", "codopant": "Sn", "share": 25}, "added_cations_1e14_per_cm2": {"Nb": 5.44, "Sn": 1.81}, "method": "Learned potentials made this structure. NEP89 quenched the two films, and PET-MAD relaxed them, and then, with every mass set to 25 u, melted the middle of the stack at 5000 K, held it at 3200 K for 4.5 ps, cooled it to 1400 K in 9 ps and then to 100 K, and relaxed it. r²SCAN at 500 eV (PAW, Γ point, dipole correction) then relaxed it for up to 12 steps, towards 0.12 eV/Å. Atoms tagged 0 stayed where the potentials put them, and those tagged 2 moved as one body. The undoped stacks' and crystalline oxides' values were calculated beforehand in the DFT code, with the same PAW files. A threshold shift is the vacuum step of a blank, which is the same stack with a layer of HfO₂, less this stack's.", "check_against_measurements": "This method missed its check: for six elements, differences between mean shifts were 0.32 V off, where 0.25 was allowed and predicting no change gives 0.44. That supports a large change's direction, and not its size. The other quantities are unchecked. No measured shift was compared for Nb. No measured shift was compared for Sn.", "limits": "There is no silicon channel, gate metal or fixed charge, and the layer was put at the interface by hand. The potentials have no explicit long-range electrostatics. PET-MAD's energies favour large dipoles more than r²SCAN's do, so it probably exaggerates differences between layers. The slab's free faces can set its gap. The melt's height is fixed by an assumed volume for each oxide, which the added thickness mostly repeats.", "note": "This is one small glass. Its step scatters from glass to glass by 0.6 to 1.2 V, depending on the layer, so only the mean of many is a prediction. A state's shares are as the DFT code divides it among the atoms, and another division would give other shares.", "zero_of_the_shifts": "The blank only adds HfO₂ to HfO₂, which should shift nothing, yet its vacuum step lies 0.26 ± 0.05 V from that of the stack with no layer, for an unknown cause. So the zero of these shifts is unsure by about that much, and those from the blank were mostly more negative than the measured ones. This layer's mean shift is negative from the blank and positive from the stack with no layer, so the calculation doesn't show which way it moves a threshold.", "threshold_shift_of_all_cells_V": {"mean": -0.261, "standard_error": 0.077, "cells": 123, "mean_from_the_stack_with_no_layer": 0.012}, "left_out_of_the_mean_because": "the gap was under 0.2 eV", "r2SCAN": {"vacuum_step_hafnia_less_silica_eV": -0.165, "slab_gap_eV": 0.023, "highest_filled_state_shares": {"O": 0.95, "Si": 0.0, "Hf": 0.04, "Nb": 0.0, "Sn": 0.0}, "lowest_empty_state_shares": {"O": 0.52, "Si": 0.02, "Hf": 0.0, "Nb": 0.02, "Sn": 0.44}, "threshold_shift_V": -1.612, "largest_force_left_eV_per_angstrom": 0.367, "dopants": {"Nb": {"effective_coordination_number": 4.36, "oxygen_bond_angstrom": 1.904, "share_of_its_oxygens_on_Si": 0.27, "share_of_its_oxygens_on_Hf": 0.36}, "Sn": {"effective_coordination_number": 3.7, "oxygen_bond_angstrom": 1.979, "share_of_its_oxygens_on_Si": 0.62, "share_of_its_oxygens_on_Hf": 0.25}}, "Si_O_Si_bridges": 39, "oxygens_on_one_Si": 18, "O_O_bonds": 0}, "structure_from_the_learned_potentials": {"cell_angstrom": [10.5, 10.5, 30.0], "elements": "O O Si O Si Si Si O O O O Si O O O O O O O Si O Si O Si O Si Si O O Si O Si O O O O O Si O O Si O Si Si O O Si O O O O Si Si O O O Si O Si O O O O O O O O Si O Si Si O O O O O Hf O O Hf Hf Hf O O Hf O O O O O Hf O O Hf Hf Hf Hf O O O O O Hf O Hf O O O Hf O O O O O O O Hf Hf Hf Hf Hf O Hf Hf O O O O O O Hf O O Hf O O O Hf O O Hf O O O O O O O O O O O O Nb O Nb O O Sn O Nb O Sn O O O Nb O Nb Nb O", "tags": "101011100100100101101010100100100100001110111010000001001110011101100010112121111111211222211212121111211221211222221111112121111111211112211111111111111111111111111111111", "positions_angstrom": [[3.254, 1.482, 9.99], [4.858, 1.587, 7.578], [5.113, 7.014, 9.431], [4.294, 5.002, 6.657], [0.244, 4.23, 11.655], [2.888, 2.557, 11.2], [0.876, 8.087, 15.944], [9.667, 4.363, 6.061], [8.791, 8.791, 8.204], [1.426, 3.256, 11.097], [9.619, 6.216, 7.724], [8.195, 3.984, 6.682], [4.643, 6.052, 10.648], [8.882, 0.385, 5.11], [7.023, 5.058, 6.326], [9.726, 1.184, 12.288], [2.601, 3.229, 5.845], [3.27, 8.059, 12.974], [7.895, 2.135, 10.504], [2.325, 1.642, 5.946], [10.278, 4.11, 16.038], [7.65, 1.052, 5.956], [2.861, 1.719, 12.564], [9.894, 7.629, 8.461], [0.915, 8.316, 11.87], [5.708, 5.776, 6.914], [1.197, 8.036, 6.185], [9.11, 6.88, 12.278], [0.794, 8.129, 7.782], [0.125, 5.529, 6.631], [2.331, 8.215, 16.581], [8.999, 10.402, 8.21], [2.305, 1.253, 7.549], [0.07, 9.521, 15.932], [0.942, 1.291, 5.203], [7.701, 0.554, 7.508], [5.988, 5.991, 8.501], [3.509, 1.893, 8.456], [5.934, 8.263, 9.976], [10.016, 7.387, 9.986], [5.322, 4.682, 11.195], [0.524, 9.231, 5.332], [6.634, 9.711, 16.064], [1.744, 8.524, 13.223], [10.322, 4.024, 13.222], [8.339, 3.732, 8.279], [9.502, 4.321, 14.591], [3.242, 3.494, 8.465], [4.696, 9.592, 7.022], [5.389, 7.23, 6.252], [7.774, 2.646, 5.903], [4.857, 0.524, 6.32], [4.173, 8.086, 6.929], [9.449, 4.181, 10.658], [3.883, 7.493, 8.423], [3.593, 0.827, 5.337], [8.102, 3.629, 9.932], [1.725, 10.083, 13.7], [10.465, 7.071, 11.464], [1.544, 5.079, 7.291], [6.196, 0.616, 5.422], [7.565, 10.243, 11.495], [6.717, 4.35, 10.429], [0.86, 5.725, 11.54], [0.556, 6.672, 5.564], [9.42, 0.324, 9.705], [10.288, 7.198, 16.769], [10.387, 0.167, 5.69], [2.803, 8.039, 6.069], [2.924, 4.26, 7.06], [8.69, 0.819, 11.089], [10.269, 0.291, 7.3], [5.069, 2.793, 21.491], [8.465, 1.132, 22.139], [6.071, 4.511, 23.066], [5.281, 7.868, 19.125], [1.796, 6.258, 24.043], [4.959, 6.285, 21.684], [4.021, 9.874, 18.112], [3.397, 7.737, 18.198], [5.98, 9.705, 19.32], [9.131, 9.381, 17.405], [7.155, 2.432, 17.251], [8.432, 7.944, 22.152], [9.481, 1.009, 23.821], [5.486, 1.057, 19.64], [7.719, 2.783, 20.386], [6.069, 1.011, 23.074], [8.267, 2.759, 24.168], [3.126, 8.009, 24.005], [6.959, 6.264, 22.448], [2.884, 0.82, 20.104], [4.385, 2.635, 18.031], [1.796, 9.755, 24.047], [3.98, 7.989, 22.107], [6.96, 2.76, 22.449], [1.166, 9.923, 20.455], [8.265, 6.253, 24.164], [5.55, 4.547, 19.261], [0.595, 4.368, 20.917], [9.972, 6.206, 19.448], [2.494, 9.807, 22.152], [9.483, 4.51, 23.808], [9.291, 9.261, 13.59], [6.463, 6.262, 18.662], [3.122, 1.007, 23.994], [0.045, 2.751, 23.105], [2.009, 6.068, 18.457], [6.96, 9.761, 22.452], [8.576, 4.324, 22.065], [2.51, 6.332, 22.185], [8.265, 9.755, 24.174], [0.044, 6.257, 23.108], [0.043, 9.755, 23.116], [6.069, 8.011, 23.075], [0.756, 4.504, 24.881], [4.034, 4.472, 22.144], [3.975, 1.087, 22.053], [3.459, 4.485, 18.422], [9.723, 5.371, 17.646], [6.298, 2.73, 19.037], [5.762, 4.121, 15.83], [9.481, 8.009, 23.817], [9.004, 7.855, 20.189], [3.124, 4.511, 23.993], [7.381, 6.391, 20.457], [10.177, 9.271, 19.082], [0.24, 1.128, 20.659], [4.334, 6.438, 14.804], [2.788, 8.1, 20.099], [8.364, 7.601, 13.924], [5.012, 9.694, 21.431], [0.756, 1.009, 24.89], [9.82, 2.913, 20.743], [4.474, 6.09, 17.622], [1.043, 7.599, 14.387], [2.008, 3.06, 17.744], [1.795, 2.756, 24.041], [0.755, 8.004, 24.888], [7.559, 9.558, 20.504], [1.344, 6.144, 20.428], [3.118, 4.717, 20.314], [7.98, 7.898, 18.398], [2.695, 2.721, 22.251], [7.863, 8.704, 15.735], [4.591, 10.155, 13.712], [6.987, 10.136, 17.591], [6.39, 7.857, 13.381], [5.268, 8.854, 15.889], [5.624, 4.876, 12.779], [5.308, 2.394, 14.083], [1.421, 0.646, 17.899], [4.164, 3.554, 11.149], [4.642, 4.591, 14.396], [7.822, 5.289, 17.578], [3.766, 1.251, 14.185], [9.942, 3.401, 18.555], [9.415, 0.919, 17.443], [10.37, 0.308, 14.005], [8.808, 5.774, 14.708], [3.218, 1.091, 18.221], [8.294, 3.164, 14.596], [5.669, 10.055, 10.878], [3.388, 1.103, 15.938], [0.421, 8.011, 21.042], [0.344, 1.734, 15.27], [6.804, 2.507, 15.472], [3.104, 3.738, 14.44], [4.772, 8.167, 14.153], [0.286, 2.164, 17.165], [6.769, 0.586, 15.222]]}, "structure_after_r2SCAN": {"cell_angstrom": [10.5, 10.5, 30.0], "elements": "O O Si O Si Si Si O O O O Si O O O O O O O Si O Si O Si O Si Si O O Si O Si O O O O O Si O O Si O Si Si O O Si O O O O Si Si O O O Si O Si O O O O O O O O Si O Si Si O O O O O Hf O O Hf Hf Hf O O Hf O O O O O Hf O O Hf Hf Hf Hf O O O O O Hf O Hf O O O Hf O O O O O O O Hf Hf Hf Hf Hf O Hf Hf O O O O O O Hf O O Hf O O O Hf O O Hf O O O O O O O O O O O O Nb O Nb O O Sn O Nb O Sn O O O Nb O Nb Nb O", "tags": "101011100100100101101010100100100100001110111010000001001110011101100010112121111111211222211212121111211221211222221111112121111111211112211111111111111111111111111111111", "positions_angstrom": [[3.412, 1.376, 9.977], [4.858, 1.587, 7.578], [5.039, 6.934, 9.45], [4.294, 5.002, 6.657], [0.36, 4.084, 11.532], [2.965, 2.396, 11.204], [1.126, 7.838, 15.876], [9.667, 4.363, 6.061], [8.791, 8.791, 8.204], [1.499, 3.031, 11.013], [9.619, 6.216, 7.724], [8.195, 3.984, 6.682], [4.603, 5.898, 10.613], [8.882, 0.385, 5.11], [7.023, 5.058, 6.326], [9.792, 1.059, 12.304], [2.601, 3.229, 5.845], [3.498, 7.896, 13.0], [7.866, 2.047, 10.527], [2.325, 1.642, 5.946], [10.68, 3.97, 15.956], [7.65, 1.052, 5.956], [2.939, 1.499, 12.531], [9.894, 7.629, 8.461], [1.214, 8.011, 11.756], [5.708, 5.776, 6.914], [1.197, 8.036, 6.185], [9.387, 6.598, 12.269], [0.794, 8.129, 7.782], [0.125, 5.529, 6.631], [2.637, 7.92, 16.41], [8.999, 10.402, 8.21], [2.305, 1.253, 7.549], [0.302, 9.26, 15.833], [0.942, 1.291, 5.203], [7.701, 0.554, 7.508], [5.988, 5.991, 8.501], [3.509, 1.893, 8.456], [5.754, 8.204, 10.176], [9.979, 7.447, 10.005], [5.364, 4.571, 11.172], [0.524, 9.231, 5.332], [6.964, 9.562, 15.95], [1.916, 8.287, 13.161], [10.637, 3.991, 13.139], [8.339, 3.732, 8.279], [9.855, 4.197, 14.559], [3.242, 3.494, 8.465], [4.696, 9.592, 7.022], [5.389, 7.23, 6.252], [7.774, 2.646, 5.903], [4.857, 0.524, 6.32], [4.173, 8.086, 6.929], [9.487, 3.987, 10.657], [3.883, 7.493, 8.423], [3.593, 0.827, 5.337], [8.118, 3.531, 9.913], [1.86, 9.841, 13.566], [10.642, 6.885, 11.332], [1.544, 5.079, 7.291], [6.196, 0.616, 5.422], [7.616, 10.191, 11.59], [6.726, 4.269, 10.352], [0.992, 5.523, 11.154], [0.556, 6.672, 5.564], [9.419, 0.286, 9.716], [10.566, 6.998, 16.785], [10.387, 0.167, 5.69], [2.803, 8.039, 6.069], [2.924, 4.26, 7.06], [8.744, 0.787, 11.11], [10.269, 0.291, 7.3], [5.404, 2.494, 21.405], [8.816, 0.888, 22.075], [6.384, 4.228, 23.03], [5.475, 7.554, 19.157], [2.109, 5.975, 24.007], [5.279, 5.998, 21.659], [4.318, 9.572, 18.015], [3.635, 7.462, 18.11], [6.287, 9.367, 19.247], [9.422, 9.115, 17.394], [7.489, 2.235, 17.205], [8.704, 7.672, 22.127], [9.794, 0.726, 23.785], [5.723, 0.722, 19.508], [8.024, 2.476, 20.314], [6.382, 0.728, 23.037], [8.58, 2.476, 24.131], [3.439, 7.726, 23.968], [7.272, 5.981, 22.412], [3.174, 0.553, 20.089], [4.711, 2.355, 17.902], [2.109, 9.472, 24.01], [4.36, 7.71, 22.157], [7.272, 2.477, 22.412], [1.448, 9.502, 20.489], [8.578, 5.97, 24.127], [5.839, 4.256, 19.205], [0.865, 4.087, 20.865], [10.276, 5.963, 19.425], [2.847, 9.484, 22.125], [9.796, 4.226, 23.772], [9.475, 9.061, 13.435], [6.735, 5.985, 18.633], [3.435, 0.724, 23.958], [0.358, 2.468, 23.068], [2.292, 5.755, 18.401], [7.272, 9.478, 22.415], [8.87, 4.033, 22.025], [2.825, 6.106, 22.135], [8.578, 9.472, 24.138], [0.357, 5.974, 23.071], [0.356, 9.472, 23.08], [6.382, 7.728, 23.039], [1.069, 4.221, 24.844], [4.36, 4.176, 22.113], [4.294, 0.795, 22.048], [3.767, 4.204, 18.385], [10.075, 5.098, 17.637], [6.562, 2.421, 19.017], [6.206, 3.992, 15.722], [9.794, 7.726, 23.78], [9.257, 7.577, 20.168], [3.437, 4.228, 23.956], [7.678, 6.117, 20.411], [10.454, 8.97, 19.062], [0.558, 0.827, 20.598], [4.653, 6.199, 14.819], [2.873, 7.935, 19.896], [8.591, 7.391, 13.862], [5.335, 9.411, 21.382], [1.069, 0.726, 24.854], [10.106, 2.582, 20.711], [4.762, 5.814, 17.542], [1.234, 7.329, 14.306], [2.33, 2.76, 17.73], [2.108, 2.473, 24.005], [1.068, 7.721, 24.852], [7.854, 9.316, 20.474], [1.642, 5.853, 20.4], [3.412, 4.448, 20.283], [8.143, 7.723, 18.388], [3.035, 2.44, 22.224], [8.097, 8.441, 15.659], [4.976, 10.076, 13.21], [7.245, 9.936, 17.487], [6.582, 7.707, 13.247], [5.506, 8.88, 15.665], [5.795, 4.809, 12.723], [5.756, 2.278, 13.97], [1.777, 0.362, 17.774], [4.23, 3.419, 11.25], [4.999, 4.354, 14.385], [8.176, 5.079, 17.579], [4.103, 1.287, 14.036], [10.281, 3.112, 18.488], [9.741, 0.634, 17.437], [10.565, 0.078, 13.98], [9.077, 5.609, 14.695], [3.55, 0.801, 18.263], [8.693, 2.994, 14.544], [5.769, 9.73, 11.398], [3.774, 0.774, 15.668], [0.645, 7.716, 21.102], [0.573, 1.51, 15.209], [7.231, 2.319, 15.429], [3.519, 3.316, 14.453], [4.99, 7.896, 14.147], [0.628, 1.87, 17.141], [7.208, 0.406, 15.077]]}, "run_times": ["melt and quench of 2 cells with the learned potential PET-MAD, 64 runs (171 atoms): 3,361 to 6,929 s each on 4 vCPUs (AMD EPYC, Intel Xeon).", "r²SCAN relaxation, 128 runs (171 atoms): 155 to 892 s each on 16 vCPUs (AMD EPYC, Intel Xeon).", "HSE06 single point, 4 runs (171 atoms): 633 to 824 s each on 16 vCPUs (AMD EPYC, Intel Xeon)."]}